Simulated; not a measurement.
{"formula": "UO2(O2)·4H2O", "space_group": "C2/c", "property": "band gap", "method": {"name": "HSE06, without phonons or spin–orbit coupling, but for the values that name the coupling", "program": "dft"}, "notes": ["The change that spin–orbit coupling makes to the gap is from HSE06 made self-consistent with it.", "Coordinates of k are in the reciprocal axes of the conventional cell."], "structure": {"cell": {"a": 13.683, "b": 6.575, "c": 8.521, "beta": 123.87}, "sites": [["U", "4a", 0, 0, 0], ["O", "8f", 0.0167, 0.2564, 0.086], ["O", "8f", 0.0634, 0.1186, 0.8063], ["O", "8f", 0.1589, 0.4884, 0.955], ["O", "8f", 0.2084, 0.0621, 0.674], ["H", "8f", 0.0971, 0.4161, 0.4305], ["H", "8f", 0.1187, 0.3596, 0.8945], ["H", "8f", 0.2406, 0.4548, 0.3739], ["H", "8f", 0.2408, 0.4566, 0.1871]], "relaxed_in": "r²SCAN+rVV10", "starting_structure": "a calculated one from the Materials Project"}, "values": {"band_gap_eV": 4.23, "gap_type": "direct", "valence_top_at": "zone-boundary point k = (0.5, 0.5, 0)", "conduction_bottom_at": "zone-boundary point k = (0.5, 0.5, 0)", "least_direct_gap_eV": 4.23, "band_gap_with_spin_orbit_eV": 4.02, "least_direct_gap_with_spin_orbit_eV": 4.02}, "ground_state": {"method": "r²SCAN+rVV10", "program": "dft", "energy_above_hull_meV_per_atom": 18, "band_gap_eV": 2.54, "band_gap_with_spin_orbit_eV": 2.36, "magnetic_order": "none"}, "notes_on_the_results": {"notes": ["A uranyl group also absorbs light from about 2.5 eV (Skrodzki et al., 2018, Sci. Rep. 8, 11629), by an excitation within the group, which a band gap leaves out."]}, "run_times": {"this_property": ["HSE06 single point with band energies, 2 runs (34 atoms): 64 s (16 k-points, bands at 2 k-points) and 2.7 min (36 k-points, bands at 5 k-points) on 16 vCPUs (AMD EPYC).", "HSE06+SOC single point with band energies (34 atoms, 16 k-points, bands at 2 k-points): 7.6 min on 16 vCPUs (AMD EPYC).", "Together these used 3.0 vCPU-hours."]}}